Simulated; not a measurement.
{"formula": "Ca2Rh3IrGa4", "space_group": "P-4m2", "property": "Mössbauer parameters", "of": {"nucleus": "193Ir"}, "method": {"name": "r²SCAN", "program": "dft", "known_error": "These runs use's own PAW data, which differ from the ground state's."}, "notes": ["Spin–orbit coupling is left out, which can move the gradients at and beside Ir. In our tests it moved some heavy elements' by next to nothing, and Bi's in Bi₂Se₃ by over half."], "structure": {"cell": {"a": 4.286, "c": 9.846}, "sites": [["Ca", "2g", 0, 0.5, 0.2355], ["Rh", "1a", 0, 0, 0], ["Rh", "2g", 0, 0.5, 0.6241], ["Ir", "1b", 0.5, 0.5, 0], ["Ga", "1c", 0.5, 0.5, 0.5], ["Ga", "1d", 0, 0, 0.5], ["Ga", "2g", 0, 0.5, 0.8748]], "relaxed_in": "r²SCAN", "starting_structure": "a calculated one from the Alexandria database"}, "values": {"sites": {"Ir": {"isomer_shift_mm_per_s": -0.01, "quadrupole_splitting_mm_per_s": 4.01, "Vzz_1e21_V_per_m2": 26.0, "asymmetry": 0, "Vzz_axis": "along c"}}}, "ground_state": {"method": "r²SCAN", "program": "dft", "energy_above_hull_meV_per_atom": 16, "magnetic_order": "none"}, "notes_on_the_results": {"notes": ["The parameters are for atoms at rest. Velocities are for the γ ray of 73 keV. The splitting has the sign of eQVzz, for the ground level's tabulated quadrupole moment Q of +751 mb (Stone, IAEA, INDC(NDS)-0833, 2021).", "By Löwdin's projections in the DFT code, Ir's d orbitals hold 8.19 electrons, and dxy + dx²−y² − (dxz + dyz)/2 − dz² is −0.16, with z along the axis of Vzz. These counts move charge from anions to cations, so they compare only between sites with like neighbours, and to about 0.03 electron. A positive imbalance makes Vzz more positive, but uneven p orbitals, which aren't counted, often outweigh it.", "The isomer shift is against Ir metal, from the density at the nucleus by a straight line that is fitted to the measured shifts of 7 sites. So few sites make the known error itself unsure, and five of them are complex ions, which we calculated in salts of our own choice."]}, "run_times": {"this_property": ["r²SCAN single point with electric field gradients (10 atoms, 2,250 k-points): 2.2 min on 4 vCPUs (Intel Xeon).", "r²SCAN single point with electric field gradients on a coarser k-mesh as a check (10 atoms, 1,024 k-points): 46 s on 4 vCPUs (Intel Xeon).", "r²SCAN single point (10 atoms, 486 k-points): 28 s on 4 vCPUs (AMD EPYC).", "Together these used 14 vCPU-minutes."]}}